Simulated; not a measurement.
{"title": "Ligand's removal by a hydrogen atom, on α-cristobalite SiO₂(101) with 4.9 single silanols per nm²: first Si(nPr)Cl₃ binds at O–H and loses Cl as HCl; and in this step an H atom takes the grafted group's Cl, as HCl", "sort": "ligand's removal by a hydrogen atom", "process": "Steps of this sort occur in a plasma's half-cycle of atomic layer deposition. These molecules and this surface are one of many combinations that were calculated for comparison, and need not be a working process.", "equation": "O–Si(nPr)Cl₂* + H → O–Si(nPr)Cl* + HCl", "notation": "A star marks what is bound to the surface. The atoms before a grafted atom count the surface's hydrogens that its ligands have taken, and it may be bonded to more. nPr is propyl.", "surface": "α-cristobalite SiO₂(101) with 4.9 single silanols per nm², carrying the product of O–H* + Si(nPr)Cl₃ → O–Si(nPr)Cl₂* + HCl. Its Si atom is bonded to one O of the face's own", "molecules": ["Si(nPr)Cl₃, trichloro(propyl)silane", "H, hydrogen atom", "HCl, hydrogen chloride"], "series": [{"series": "on α-cristobalite SiO₂(101) with 4.9 single silanols per nm²: first Si(nPr)L₃ binds at O–H and loses L as HL; and in this step an H atom takes the grafted group's L, as HL", "what_changes": "the ligand L", "here": "Cl"}, {"series": "on α-cristobalite SiO₂(101) with 4.9 single silanols per nm²: first a precursor of Si binds at O–H and loses Cl as HCl; and in this step an H atom takes the grafted group's Cl, as HCl", "what_changes": "the rest of the precursor", "here": "Si(nPr)Cl₃"}, {"series": "on α-cristobalite SiO₂(101) with 4.9 single silanols per nm²: first Si(nPr)Cl₃ binds at O–H and loses Cl as HCl; and in this step an H atom takes the grafted group's L, as HL", "what_changes": "which ligand L reacts", "here": "Cl"}], "method": {"slab": "The slab was cut from the bulk crystal, with two sheets of tetrahedra. Its lowest layers are held at the bulk's places, and their cut bonds are capped with H. Its top was annealed with the learned potential PET-MAD-S 1.6, and r²SCAN+rVV10 then chose among several forms. The cell has r²SCAN+rVV10's own lattice constants. For this record DFT relaxed all but the 40 held atoms of the slab's 124 (Si₃₃C₃H₂₂O₆₄Cl₂), in a periodic cell of 12.86 by 12.86 Å at 99° (1.63 nm²) that is 25 Å high.", "dft": "Plane-wave PAW DFT in our DFT code, with a cutoff of 540 eV (around which the plane waves fade out), the Γ point alone, Gaussian smearing of 0.01 eV and a dipole correction. Each gas is one molecule in a box, at the same cutoff. Structures were converged on r²SCAN+rVV10's own forces, to 0.03 eV/Å unless a doubt says otherwise, by our optimiser, in which a learned potential only chooses the next point. Each energy is then a single point with a search for lower electronic states, magnetic ones included. The values in HSE06-D3(BJ), rev-vdW-DF2, RPBE and ωB97M-V are such single points on r²SCAN+rVV10's structures, and not those methods' own minima or saddles. RPBE has no dispersion term, so can put a state that dispersion binds, as it does a large adsorbed molecule, far too high.", "search": "The radical was set down by rule at the 2 most open sites, and the path was sought in DFT from there, with no wider search. Each saddle has a negative curvature in DFT, and was followed down on both sides. Another path, or another reaction altogether, may exist.", "clusters": "A value “on a cluster” is the slab's in ωB97M-V, plus the named method's less ωB97M-V's on CH5Cl2OSi, which is cut from each structure around the reacting atoms, with H on its 2 cut bonds. A gas is its own cluster. Those runs are our DFT code's, all-electron and scalar-relativistic, with the functionals in x2c-TZVPPall with added diffuse functions, and with no counterpoise correction. CCSD(T) is on restricted Hartree–Fock orbitals, with a frozen core and frozen natural orbitals, in x2c-TZVPPall, and MP2 adds the step to x2c-QZVPPall with diffuse functions, without extrapolating. Whatever the cluster leaves out, such as most of a molecule's binding by dispersion, stays the hybrid's. As a test of the cut, the change from r²SCAN+rVV10 to ωB97M-V in the barrier differs by 0.03 eV between cluster and slab, or 5% of that value.", "zero_point_terms": "They are harmonic, from the vibrations of 8 atoms at and around the reacting bonds, with all the others held. Each is for r²SCAN+rVV10's own states, and needn't suit a method whose value is between others.", "warnings": "The optimiser's points go through the program's interface for dynamics, which can warn of a trajectory's energy whenever the search jumps to an unrelated structure. A real change of electronic state at a given structure shows against its single point, and is then listed as a doubt."}, "known_errors": ["This sort of step hasn't been checked against measurements. Where 17 of our saddles' energies from the gas were set against experiments, mostly for small molecules on silicon and metals, r²SCAN+rVV10 was off by 0.38 eV on average (70% of their mean size), and too low in 16. On the same structures the error was 0.30 eV (55%) in rev-vdW-DF2, 0.28 eV (51%) in RPBE.", "On our structures, mostly of non-metals, VASP's single points repeated 133 of r²SCAN+rVV10's barriers to 0.008 eV on average (1% of their mean size), and 159 reaction energies to 0.012 eV (1%). A finer k-mesh moved such values by under 0.01 eV on average (under 1%), and by 0.17 eV at most.", "Energies are electronic ones, extrapolated to no smearing, with no zero-point, thermal or entropy terms and no spin–orbit coupling. They hold for this slab and coverage, and the slab's size wasn't varied for this case."], "reacting_bonds": {"site_and_mechanism": "at the ligand's Cl", "bonds_to_form": ["H125–Cl123"], "bonds_to_break": ["Si112–Cl123"]}, "outcome": "One saddle was found on the path.", "values": [{"quantity": "barrier", "definition": "The energy of the saddle less that of the path's start.", "eV": {"r²SCAN+rVV10": 0.64, "CCSD(T) on a cluster": 0.97, "HSE06-D3(BJ)": 0.75, "rev-vdW-DF2": 0.44, "RPBE": 0.52, "ωB97M-V": 0.95}, "agreement": "The slab's 4 methods with dispersion span 0.51 eV, or 80% of r²SCAN+rVV10's value.", "zero_point_term_to_add_eV": {"r²SCAN+rVV10": 0.05}}, {"quantity": "saddle's energy from the gas", "definition": "The energy of the saddle less that of the reactants apart. It's negative where the saddle lies below the gas's level.", "eV": {"r²SCAN+rVV10": 0.6, "CCSD(T) on a cluster": 0.97, "HSE06-D3(BJ)": 0.74, "rev-vdW-DF2": 0.4, "RPBE": 0.56, "ωB97M-V": 0.98}, "agreement": "The slab's 4 methods with dispersion agree on the sign, and span 0.58 eV, or 97% of r²SCAN+rVV10's value. RPBE, without dispersion, has the same sign as r²SCAN+rVV10.", "zero_point_term_to_add_eV": {"r²SCAN+rVV10": 0.07}}, {"quantity": "reverse barrier", "definition": "The energy of the saddle less that of the path's end.", "eV": {"r²SCAN+rVV10": 0.51, "CCSD(T) on a cluster": 0.78, "HSE06-D3(BJ)": 0.64, "rev-vdW-DF2": 0.51, "RPBE": 0.63, "ωB97M-V": 0.71}, "agreement": "The slab's 4 methods with dispersion span 0.20 eV, or 39% of r²SCAN+rVV10's value.", "zero_point_term_to_add_eV": {"r²SCAN+rVV10": -0.1}}, {"quantity": "largest rise", "definition": "Each method's own largest rise from one state to a later one, between the reactants and the products, among the states that it calculated. In r²SCAN+rVV10 it's from the path's start to the saddle.", "eV": {"r²SCAN+rVV10": 0.64, "CCSD(T) on a cluster": 0.97, "HSE06-D3(BJ)": 0.75, "rev-vdW-DF2": 0.44, "RPBE": 0.56, "ωB97M-V": 0.98}, "agreement": "The slab's 4 methods with dispersion span 0.54 eV, or 84% of r²SCAN+rVV10's value.", "zero_point_term_to_add_eV": {"r²SCAN+rVV10": 0.05}}, {"quantity": "adsorption energy", "definition": "The energy of the path's start less that of the reactants apart. It's negative where the gas binds, before it reacts. That state is only where the aimed path led, and no other place was searched.", "eV": {"r²SCAN+rVV10": -0.04, "CCSD(T) on a cluster": 0.0, "HSE06-D3(BJ)": -0.02, "rev-vdW-DF2": -0.04, "RPBE": 0.04, "ωB97M-V": 0.03}, "agreement": "The slab's 4 methods with dispersion lie on both sides of zero, and span 0.07 eV. RPBE, without dispersion, has the opposite sign to r²SCAN+rVV10.", "zero_point_term_to_add_eV": {"r²SCAN+rVV10": 0.02}}, {"quantity": "reaction energy", "definition": "The energy of the products apart less that of the reactants apart. It's negative where the step releases energy. The surface after was relaxed from this path's end, and may not be in its lowest form.", "eV": {"r²SCAN+rVV10": 0.41, "CCSD(T) on a cluster": 0.48, "HSE06-D3(BJ)": 0.45, "rev-vdW-DF2": 0.2, "RPBE": -0.04, "ωB97M-V": 0.55}, "agreement": "The slab's 4 methods with dispersion agree on the sign, and span 0.35 eV, or 85% of r²SCAN+rVV10's value. RPBE, without dispersion, has the opposite sign to r²SCAN+rVV10.", "zero_point_term_to_add_eV": {"r²SCAN+rVV10": 0.12}}, {"quantity": "reaction energy before anything leaves", "definition": "The energy of the path's end less that of the reactants apart.", "eV": {"r²SCAN+rVV10": 0.08, "CCSD(T) on a cluster": 0.2, "HSE06-D3(BJ)": 0.1, "rev-vdW-DF2": -0.1, "RPBE": -0.06, "ωB97M-V": 0.26}, "agreement": "The slab's 4 methods with dispersion disagree on the sign, and span 0.36 eV. RPBE, without dispersion, has the opposite sign to r²SCAN+rVV10.", "zero_point_term_to_add_eV": {"r²SCAN+rVV10": 0.17}}, {"quantity": "desorption energy of what leaves", "definition": "The energy of the products apart less that of the path's end. It includes the surface's relaxation afterwards, and no barrier to it was searched for.", "eV": {"r²SCAN+rVV10": 0.33, "CCSD(T) on a cluster": 0.29, "HSE06-D3(BJ)": 0.36, "rev-vdW-DF2": 0.3, "RPBE": 0.03, "ωB97M-V": 0.29}, "agreement": "The slab's 4 methods with dispersion agree on the sign, and span 0.07 eV, or 21% of r²SCAN+rVV10's value.", "zero_point_term_to_add_eV": {"r²SCAN+rVV10": -0.05}}], "rate_constants": {"about": "log₁₀ of rates in s⁻¹ over one saddle at one site, by harmonic transition-state theory. Each takes its method's energies, and r²SCAN+rVV10's quantum vibrations of the atoms that the zero-point terms cover, with those under 50 cm⁻¹ raised to that. The spread is that of the methods with dispersion. It isn't the whole error, since tunnelling, other paths, anharmonic motion and the other atoms' entropy are left out. None is given where a barrier is too low for the theory, or from a molecule that the method binds by under 3kT. They haven't been checked against measurements, and aren't rates of growth or etching.", "tables": [{"of": "From the gas over the saddle. It's for a free site and an ideal gas at 1 Torr, and holds while adsorbed molecules mostly desorb again. None is given where they would mostly fill the site.", "rates": [{"celsius": 100, "log10_per_second": {"r²SCAN+rVV10": -3.3, "CCSD(T) on a cluster": -8.4, "HSE06-D3(BJ)": -5.1, "rev-vdW-DF2": -0.7, "RPBE": -2.8, "ωB97M-V": -8.4}, "spread_in_decades": 7.7}, {"celsius": 200, "log10_per_second": {"r²SCAN+rVV10": -1.4, "CCSD(T) on a cluster": -5.4, "HSE06-D3(BJ)": -2.9, "rev-vdW-DF2": 0.6, "RPBE": -1.0, "ωB97M-V": -5.5}, "spread_in_decades": 6.1}, {"celsius": 300, "log10_per_second": {"r²SCAN+rVV10": -0.2, "CCSD(T) on a cluster": -3.5, "HSE06-D3(BJ)": -1.5, "rev-vdW-DF2": 1.5, "RPBE": 0.1, "ωB97M-V": -3.6}, "spread_in_decades": 5.1}, {"celsius": 400, "log10_per_second": {"r²SCAN+rVV10": 0.6, "CCSD(T) on a cluster": -2.2, "HSE06-D3(BJ)": -0.4, "rev-vdW-DF2": 2.1, "RPBE": 0.9, "ωB97M-V": -2.2}, "spread_in_decades": 4.3}]}, {"of": "Backwards from the path's end over the saddle. The molecule can desorb instead, so this doesn't rank gases by how readily they react.", "rates": [{"celsius": 100, "log10_per_second": {"r²SCAN+rVV10": 6.6, "CCSD(T) on a cluster": 3.1, "HSE06-D3(BJ)": 4.9, "rev-vdW-DF2": 6.7, "RPBE": null, "ωB97M-V": 4.0}, "spread_in_decades": 3.6}, {"celsius": 200, "log10_per_second": {"r²SCAN+rVV10": 7.8, "CCSD(T) on a cluster": 5.0, "HSE06-D3(BJ)": 6.5, "rev-vdW-DF2": 7.9, "RPBE": null, "ωB97M-V": 5.7}, "spread_in_decades": 2.9}, {"celsius": 300, "log10_per_second": {"r²SCAN+rVV10": 8.6, "CCSD(T) on a cluster": 6.3, "HSE06-D3(BJ)": 7.5, "rev-vdW-DF2": 8.7, "RPBE": null, "ωB97M-V": 6.9}, "spread_in_decades": 2.4}, {"celsius": 400, "log10_per_second": {"r²SCAN+rVV10": 9.2, "CCSD(T) on a cluster": 7.2, "HSE06-D3(BJ)": 8.2, "rev-vdW-DF2": 9.2, "RPBE": null, "ωB97M-V": 7.7}, "spread_in_decades": 2.0}]}]}, "notes": ["A separate search over sites and conformers found no product of this equation alone that lies more than 0.05 eV below this path's."], "states": {"about": "All of these are r²SCAN+rVV10's, unless a key names another method. An atom's number is its place in the cell, and a bonded neighbour is any atom within about 1.3 times the sum of the covalent radii, which at a saddle can be a mere contact. Energies count from the surface before the step, with any arriving gas far away. An imaginary wavenumber is from DFT's curvature along a direction that the optimiser's model gave, so its size is a lower limit. Stiff vibrations are the harmonic ones above 1300 cm⁻¹, of the atoms around the reacting bonds alone. Atoms' moments are Hirshfeld's. A slab's gap and edges are those of the whole thin slab at its k-points, surface states and underside included, so they aren't the material's own. Where a molecule has no bound empty level, its LUMO is a state of its box. The dipole is the whole cell's, and is positive where its positive end is on top.", "in_order": [{"state": "the surface before the step", "is": "a minimum", "lengths_Å": {"Si112–Cl123": 2.05}, "stiff_vibrations_per_cm": [1427, 3010, 3052], "bonded_neighbours_Å": {"Si112": "O98 1.62, C115 1.84, Cl123 2.05, Cl124 2.06", "Cl123": "Si112 2.05"}, "bader_charges_e": {"Si112": 3.08, "Cl123": -0.77}, "gap_eV": {"r²SCAN+rVV10": 6.51, "HSE06-D3(BJ)": 7.37}, "band_edges_from_the_vacuum_eV": {"r²SCAN+rVV10": {"highest_filled": -7.94, "lowest_empty": -1.43}, "HSE06-D3(BJ)": {"highest_filled": -8.59, "lowest_empty": -1.22}}, "dipole_e_Å": 0.02}, {"state": "the arriving gas", "is": "an atom of H", "bonded_neighbours_Å": {"H125": "none"}, "bader_charges_e": {"H125": 0.0}, "moments_muB": {"molecule": 1.0, "H125": 1.0}}, {"state": "the path's start", "is": "a minimum", "energy_eV": -0.04, "lengths_Å": {"H125–Cl123": 3.12, "Si112–Cl123": 2.05}, "stiff_vibrations_per_cm": [1427, 3008, 3052], "bonded_neighbours_Å": {"Si112": "O98 1.62, C115 1.84, Cl123 2.05, Cl124 2.06", "Cl123": "Si112 2.05", "H125": "none"}, "bader_charges_e": {"Si112": 3.08, "Cl123": -0.77, "H125": 0.01}, "moments_muB": {"cell": 1.0, "H125": 0.94}, "gap_eV": {"r²SCAN+rVV10": 5.23, "HSE06-D3(BJ)": 7.07}, "dipole_e_Å": 0.01}, {"state": "the saddle", "is": "a saddle", "energy_eV": 0.6, "lengths_Å": {"H125–Cl123": 1.47, "Si112–Cl123": 2.38}, "angles_deg": {"Si112–Cl123–H125": 170}, "imaginary_wavenumber_per_cm": 243, "stiff_vibrations_per_cm": [1422, 2996, 3050], "bonded_neighbours_Å": {"Si112": "O98 1.63, C115 1.85, Cl124 2.07, Cl123 2.38", "Cl123": "H125 1.47, Si112 2.38", "H125": "Cl123 1.47"}, "bader_charges_e": {"Si112": 2.63, "Cl123": -0.48, "H125": 0.14}, "moments_muB": {"cell": 1.0, "H125": 0.32, "Si112": 0.3, "Cl123": 0.19}, "gap_eV": {"r²SCAN+rVV10": 2.1, "HSE06-D3(BJ)": 2.44}, "dipole_e_Å": 0.0}, {"state": "the path's end", "is": "a minimum", "energy_eV": 0.08, "lengths_Å": {"H125–Cl123": 1.3, "Si112–Cl123": 4.26}, "stiff_vibrations_per_cm": [1422, 2613, 2985, 3058], "bonded_neighbours_Å": {"Si112": "O98 1.64, C115 1.87, Cl124 2.08", "Cl123": "H125 1.30", "H125": "Cl123 1.30"}, "bader_charges_e": {"Si112": 2.28, "Cl123": -0.4, "H125": 0.37}, "moments_muB": {"cell": 1.0, "Si112": 0.64}, "gap_eV": {"r²SCAN+rVV10": 2.37, "HSE06-D3(BJ)": 2.89}, "dipole_e_Å": -0.13}, {"state": "the surface after the step", "is": "a minimum", "stiff_vibrations_per_cm": [1424, 2991, 3059], "bonded_neighbours_Å": {"Si112": "O98 1.64, C115 1.87, Cl124 2.08"}, "bader_charges_e": {"Si112": 2.28}, "moments_muB": {"cell": 1.0, "Si112": 0.66}, "gap_eV": {"r²SCAN+rVV10": 2.42, "HSE06-D3(BJ)": 2.94}, "band_edges_from_the_vacuum_eV": {"r²SCAN+rVV10": {"highest_filled": -5.46, "lowest_empty": -3.05}, "HSE06-D3(BJ)": {"highest_filled": -5.89, "lowest_empty": -2.95}}, "dipole_e_Å": 0.02}, {"state": "the leaving gas", "is": "a molecule of HCl", "lengths_Å": {"H125–Cl123": 1.28}, "stiff_vibrations_per_cm": [2970], "bonded_neighbours_Å": {"Cl123": "H125 1.28", "H125": "Cl123 1.28"}, "bader_charges_e": {"Cl123": -0.29, "H125": 0.29}, "homo_lumo_gap_eV": {"r²SCAN+rVV10": 7.77, "HSE06-D3(BJ)": 8.29}}]}, "structures": {"about": "Positions in Å of the reacting groups and the atoms that hold them, with the vacuum along +z. The slab is periodic in its plane, so two bonded atoms may be printed a cell apart. The minima and saddles are r²SCAN+rVV10's.", "the path's start": "O98 1.25 11.20 13.84; Si112 1.31 10.82 15.41; C115 -0.25 10.08 16.06; Cl123 2.86 9.50 15.70; Cl124 1.78 12.55 16.41; H125 5.40 7.98 16.69", "the saddle": "O98 1.25 11.22 13.86; Si112 1.29 10.89 15.45; C115 -0.28 10.12 16.06; Cl123 2.99 9.26 15.85; Cl124 1.67 12.67 16.43; H125 3.88 8.10 16.01", "the path's end": "O98 1.27 11.23 13.82; Si112 1.59 10.82 15.38; C115 0.08 10.04 16.15; Cl123 3.06 6.84 15.82; Cl124 2.00 12.61 16.36; H125 3.98 7.39 15.07"}, "run_times": ["search for the lowest product with the learned potential PET-MAD and D3(BJ), 2 runs (125 to 126 atoms): 541 to 834 s each on 16 vCPUs (AMD EPYC).", "first guesses at the step's saddles with the learned potential PET-MAD and D3(BJ) (126 atoms): 289 s on 16 vCPUs (Intel Xeon).", "relaxations with a learned potential, and not DFT (124 atoms): 35 s on one shared H100.", "checks of the proposed structures with the learned potential PET-MAD and D3(BJ) (126 atoms): 37 s on 8 vCPUs (AMD EPYC).", "r²SCAN+rVV10 relaxation in our DFT code, with the learned potential PET-MAD choosing the steps, 11 runs (112 to 124 atoms): 32 to 1,484 s each on 16 vCPUs (AMD EPYC, Intel Xeon).", "r²SCAN+rVV10 single point in our DFT code, with a search for lower electronic states, 14 runs (112 to 125 atoms): 43 to 429 s each on 16 vCPUs (AMD EPYC, AMD EPYC 9755, Intel Xeon).", "r²SCAN+rVV10 relaxation of a molecule in our DFT code, with the learned potential PET-MAD choosing the steps, 3 runs (1 to 14 atoms): 15 to 34 s each on 8 vCPUs (AMD EPYC).", "r²SCAN+rVV10 single point of a molecule in our DFT code, with a search for lower electronic states, 3 runs (1 to 14 atoms): 21 to 44 s each on 8 vCPUs (AMD EPYC).", "r²SCAN+rVV10 search for saddles and their ends in our DFT code, with the learned potential PET-MAD choosing the steps (125 atoms): 1,134 s on 16 vCPUs (AMD EPYC).", "rev-vdW-DF2 single point of a molecule in our DFT code, with a search for lower electronic states, 2 runs (1 to 2 atoms): 17 to 29 s each on 8 vCPUs (AMD EPYC, Intel Xeon).", "RPBE single point of a molecule in our DFT code, with a search for lower electronic states, 2 runs (1 to 2 atoms): 9 to 10 s each on 8 vCPUs (AMD EPYC, Intel Xeon).", "HSE06-D3(BJ) single point of a molecule in our DFT code, with a search for lower electronic states, 2 runs (1 to 2 atoms): 9 to 15 s each on 8 vCPUs (AMD EPYC, Intel Xeon).", "ωB97M-V single point of a molecule in our DFT code, with a search for lower electronic states, 2 runs (1 to 2 atoms): 31 to 56 s each on 8 vCPUs (AMD EPYC, AMD EPYC 9755).", "rev-vdW-DF2 single point in our DFT code, with a search for lower electronic states (124 atoms): 61 s on 16 vCPUs (Intel Xeon).", "RPBE single point in our DFT code, with a search for lower electronic states (124 atoms): 41 s on 16 vCPUs (Intel Xeon).", "HSE06-D3(BJ) single point in our DFT code, with a search for lower electronic states (124 atoms): 17 s on one H200.", "ωB97M-V single point in our DFT code, with a search for lower electronic states (124 atoms): 29 s on one H200.", "rev-vdW-DF2 single points on 4 structures in our DFT code, with a search for lower electronic states (125 atoms): 500 s on 16 vCPUs (Intel Xeon).", "RPBE single points on 4 structures in our DFT code, with a search for lower electronic states (125 atoms): 262 s on 16 vCPUs (AMD EPYC).", "HSE06-D3(BJ) single points on 4 structures in our DFT code, with a search for lower electronic states (125 atoms): 1,242 s on 16 vCPUs (Intel Xeon 6975P-C).", "ωB97M-V single points on 4 structures in our DFT code, with a search for lower electronic states (125 atoms): 1,987 s on 16 vCPUs (AMD EPYC).", "r²SCAN+rVV10 force constants by finite differences in our DFT code, 5 runs (123 to 125 atoms): 844 to 1,434 s each on 16 vCPUs (AMD EPYC, AMD EPYC 9755, Intel Xeon).", "r²SCAN+rVV10 force constants by finite differences in our DFT code, 2 runs (1 to 2 atoms): 34 to 38 s each on 8 vCPUs (AMD EPYC, Intel Xeon).", "single points of a molecule or a capped cluster in HSE06-D3(BJ), ωB97M-V, r²SCAN+rVV10, in a triple-zeta basis, in our DFT code, 7 runs (1 to 10 atoms): 3 to 13 s each on 8 vCPUs (AMD EPYC, AMD EPYC 9755).", "CCSD(T) of a molecule or a capped cluster in a triple-zeta basis, with MP2 in a quadruple-zeta one, in our DFT code, 7 runs (1 to 10 atoms): 2 to 302 s each on 8 vCPUs (AMD EPYC, AMD EPYC 9755)."]}